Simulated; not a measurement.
{"formula": "Zn2TiO4", "space_group": "P4_322", "property": "surface energy and band edges", "of": {"face": "(1 0 0)", "termination": "half a plane of Zn, with 2 O at 0.15 Å beneath it as cut"}, "method": {"name": "r²SCAN on a slab, with HSE06 for the band edges that are marked so", "program": "dft", "known_error": "In our tests on ten faces, ionisation energies were on average 0.4 eV off in HSE06 and 0.8 in r²SCAN, and up to 1.1 and 1.7 too low (MgO), and seven faces' affinities 0.3 and 0.4 eV off on average, and up to 0.9 and 1.2; the surface energy is untested."}, "notes": ["The cut leaves half of one plane on each side, and a face that ends in a whole plane can have very different values.", "The cut breaks 19.9 Zn–O (1.97 to 2.15 Å) bonds per nm², for the two new faces together.", "The slab is bare and stoichiometric. A learned potential (PET-OMat) chose its cut and starting positions, from which r²SCAN relaxed it, with its middle held. A reconstruction may have been missed.", "The remaining notes are on the crystal's structure and ground state.", "The gap in r²SCAN is typically 20 to 30% too narrow, by our tests."], "caution": "Some of these results are doubtful; see the notes after them.", "values": {"surface_energy_J_per_m2": 1.32, "ionisation_energy_eV": 5.73, "electron_affinity_eV": 2.94, "ionisation_energy_hse06_eV": 6.47, "electron_affinity_hse06_eV": 2.31, "gap_at_face_eV": 2.79, "tensile_surface_stress_averaged_over_directions_N_per_m": 0.4, "outer_atoms_move_out_from_slab_middle_A": {"Zn": -0.28}}, "structure": {"cell": {"a": 5.999, "c": 8.38}, "sites": [["Zn", "4a", 0, 0.2432, 0], ["Zn", "4c", 0.2534, 0.2534, 0.625], ["Ti", "4b", 0.5, 0.2376, 0], ["O", "8d", 0.0244, 0.2646, 0.2503], ["O", "8d", 0.265, 0.4844, 0.0168]], "relaxed_in": "r²SCAN", "starting_structure": "a measured one from the Crystallography Open Database", "slab": {"atoms": 168, "thickness_A": 18.0, "surface_cell": {"a": 8.38, "b": 12.0, "gamma": 90.0}}}, "ground_state": {"method": "r²SCAN", "program": "dft", "energy_above_hull_meV_per_atom": 13, "magnetic_order": "none"}, "notes_on_the_results": {"notes": ["Relaxing forms new Zn–O bonds of 1.95 Å in place of severed ones.", "It moves Zn atoms by up to 1.7 Å, so the values are of a face that has rearranged, and may no longer end as it was cut."]}, "run_times": {"this_property": ["The learned potential PET-OMat, first guess at the structure, which DFT may not use (28 atoms): 11 s on 4 vCPUs (AMD EPYC).", "The learned potential PET-OMat, screening and relaxations of candidate slabs, 4 runs: from 1.8 min (at most 128 atoms, 1 face) to 8.2 min (at most 128 atoms, 10 faces) on 16 vCPUs (AMD EPYC), summing to 21 min.", "r²SCAN relaxation in a fixed cell, 6 runs (4 k-points, cell with vacuum): from 50 s (84 atoms, 7 steps) to 2.2 min (168 atoms, 8 steps) on 16 vCPUs (AMD EPYC), summing to 7.6 min.", "r²SCAN single point, 10 runs: from 14 s (56 atoms, 30 k-points) to 97 s (168 atoms, 9 k-points, cell with vacuum) on 16 vCPUs (AMD EPYC), summing to 7.7 min.", "r²SCAN single point, 2 runs: 15 s (28 atoms, 54 k-points) and 26 s (56 atoms, 3×3×3 k-mesh) on 4 vCPUs (AMD EPYC).", "r²SCAN single point with band energies, 3 runs (cell with vacuum): from 2.6 min (168 atoms, 6 k-points, bands at 14 k-points) to 4.2 min (168 atoms, 9 k-points, bands at 16 k-points) on 16 vCPUs (AMD EPYC), summing to 11 min.", "r²SCAN single point with band energies (28 atoms, 32 k-points, bands at 1 k-point): 12 s on 4 vCPUs (AMD EPYC).", "HSE06 single point with band energies (28 atoms, 32 k-points, bands at 3 k-points): 49 s on 16 vCPUs (AMD EPYC).", "HSE06 single point, 2 runs (112 atoms, 4 k-points, cell with vacuum): 36 min to 2.1 h each on 32 vCPUs (AMD EPYC).", "HSE06 single point (84 atoms, 4 k-points, cell with vacuum): 52 min on 16 vCPUs (AMD EPYC).", "Together these used 113 vCPU-hours.", "These runs were for 3 cuts of its faces together."]}}